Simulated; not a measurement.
{"formula": "C16H13Cl2FN2OS", "space_group": "P-1", "property": "band gap", "method": {"name": "HSE06, without phonons or spin–orbit coupling, but for the values that name the coupling", "program": "dft", "known_error": ""}, "notes": ["HSE06's band edges were sought on its k-mesh, at points where the ground state's bands lie at or near their edges, and where its own levels pointed to a narrower gap. So a place that symmetry doesn't fix is usually taken from those bands, and is only rough.", "Coordinates of k are in the reciprocal axes of the conventional cell."], "values": {"band_gap_eV": 3.29, "gap_type": "indirect, but nearly direct", "valence_top_at": "zone-boundary point k = (0.5, 0, −0.5)", "conduction_bottom_at": "zone-boundary point k = (−0.5, 0.5, 0.5)", "least_direct_gap_eV": 3.32, "least_direct_gap_at": "near k = (0.37, 0.19, −0.28)", "band_gap_with_spin_orbit_eV": 3.29}, "structure": {"cell": {"a": 6.893, "b": 8.699, "c": 13.801, "alpha": 103.03, "beta": 101.29, "gamma": 99.25}, "sites": [["C", "2i", 0.0213, 0.367, 0.251], ["C", "2i", 0.0255, 0.6705, 0.1568], ["C", "2i", 0.1082, 0.2038, 0.3632], ["C", "2i", 0.1164, 0.3782, 0.364], ["C", "2i", 0.1667, 0.4301, 0.1945], ["C", "2i", 0.1738, 0.9694, 0.4249], ["C", "2i", 0.1758, 0.5644, 0.1573], ["C", "2i", 0.1924, 0.1378, 0.4465], ["C", "2i", 0.1946, 0.8775, 0.8818], ["C", "2i", 0.247, 0.8976, 0.4989], ["C", "2i", 0.2593, 0.0576, 0.915], ["C", "2i", 0.2895, 0.2271, 0.5476], ["C", "2i", 0.343, 0.5878, 0.1117], ["C", "2i", 0.3459, -0.0121, 0.5983], ["C", "2i", 0.3662, 0.154, 0.6223], ["C", "2i", 0.4551, 0.4719, 0.1137], ["H", "2i", 0.0693, 0.3431, 0.7896], ["H", "2i", 0.0288, 0.4323, 0.415], ["H", "2i", 0.0753, 0.3586, 0.9198], ["H", "2i", 0.1068, 0.5738, 0.7568], ["H", "2i", 0.1001, 0.8953, 0.3482], ["H", "2i", 0.1009, 0.7976, 0.1755], ["H", "2i", 0.1541, 0.1061, 0.9572], ["H", "2i", 0.257, 0.11, 0.8503], ["H", "2i", 0.2698, 0.4513, 0.3894], ["H", "2i", 0.3729, 0.6856, 0.0763], ["H", "2i", 0.4095, 0.0915, 0.9666], ["H", "2i", 0.4425, 0.2275, 0.699], ["H", "2i", 0.4138, 0.5427, 0.9164], ["O", "2i", 0.2558, 0.7884, 0.9329], ["N", "2i", 0.0088, 0.1047, 0.2762], ["N", "2i", 0.0561, 0.8096, 0.7901], ["S", "2i", 0.3583, 0.3322, 0.1708], ["Cl", "2i", 0.3203, 0.4353, 0.5886], ["Cl", "2i", 0.443, 0.8933, 0.6874], ["F", "2i", 0.223, 0.7363, 0.4751]], "relaxed_in": "r²SCAN+rVV10", "starting_structure": "a measured one from the Crystallography Open Database"}, "ground_state": {"method": "r²SCAN+rVV10", "program": "dft", "energy_above_hull_meV_per_atom": 318, "band_gap_eV": 2.53, "magnetic_order": "none"}, "notes_on_the_results": {"notes": ["Spin–orbit coupling doesn't change the gap in r²SCAN on this structure, and so is taken not to change HSE06's.", "The remaining notes are on the crystal's structure and ground state.", "Its volume ends 7% smaller than in the measured structure from which it began. The calculation leaves out thermal and zero-point expansion."]}, "run_times": {"this_property": ["HSE06 single point with band energies (72 atoms, 12 k-points, bands at 7 k-points): 46 s on 32 vCPUs (Intel Xeon).", "r²SCAN single point, 2 runs (72 atoms): 20 s (72 k-points) and 21 s (18 k-points) on 16 vCPUs.", "r²SCAN single point with band energies, 2 runs (72 atoms, 18 k-points): 55 s (bands at 61 k-points) and 58 s (bands at 66 k-points) on 16 vCPUs (Intel Xeon).", "r²SCAN+SOC single point with band energies (72 atoms, 18 k-points, with a search for the band edges over many further k-points): 67 s on 16 vCPUs (Intel Xeon).", "Together these used 83 vCPU-minutes.", "Of these, the runs added for a study of the band edges with spin–orbit coupling (methods run: r²SCAN, r²SCAN+SOC) used 59 vCPU-minutes.", "A calculation may also rest on runs that weren't added for it."]}}